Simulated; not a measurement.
{"formula": "Sc4Bi2SbSe", "space_group": "P2/m", "property": "orbital make-up of the electronic states", "method": {"name": "r²SCAN+rVV10, with Löwdin's projections of the states", "program": "our DFT code", "known_error": "In our tests on 61 crystals, our DFT code and VASP agreed within 0.05 eV on a centre and 1 point on a share nine times in ten, but another choice of orbitals often changes a share by 10 to 60% of itself, and typically moves a centre by 0.1 eV, or by 0.3 for an early metal's d and 0.7 for a metal's p."}, "notes": ["Our DFT code projects the states on free atoms' orbitals, made orthogonal by Löwdin's method, and our own script averages over energy, so counts and shares are approximate.", "A shell's centre is the mean energy of the middle 80% of its filled states, over all its element's atoms, and its marks are the means around their 10% and 90% points. Its count includes its share of the bonds, so a formally empty shell has one too.", "Energies are from the Fermi level, and states are counted down to −17 eV. A shell may have gaps between its marks, so its centre is a mean and needn't be a level. Weight in a distant band can pull a mark far out, and the centre too.", "Densities of states are of both spins, and are converged to about 5%, except beside narrow peaks and in dips. Those at the Fermi level are averaged over about 0.1 eV, so beside a steep edge they take in its tail.", "The rest of the states lies in shells that aren't named, such as most elements' outer s, or in no orbital, as between the atoms. Most metals' empty p shells aren't projected on, so their neighbours' counts and shares take in part of that weight.", "The d shell of Sc is wide enough to take in part of the neighbours' states, so its weight in the filled states and at the Fermi level can be too high.", "These states are calculated without spin–orbit coupling, which would split Bi 6p, Sb 5p and Se 4p."], "values": {"filled_shells": {"Sc 3d": {"electrons_per_atom": 1.8, "centre_eV": -2.66, "lower_mark_eV": -7.1, "upper_mark_eV": -0.6}, "Bi 6s": {"electrons_per_atom": 1.7, "centre_eV": -11.41, "lower_mark_eV": -12.0, "upper_mark_eV": -10.2}, "Bi 6p": {"electrons_per_atom": 4.0, "centre_eV": -2.82, "lower_mark_eV": -4.7, "upper_mark_eV": -1.5}, "Sb 5s": {"electrons_per_atom": 1.6, "centre_eV": -10.03, "lower_mark_eV": -10.3, "upper_mark_eV": -8.7}, "Sb 5p": {"electrons_per_atom": 4.0, "centre_eV": -3.12, "lower_mark_eV": -4.9, "upper_mark_eV": -1.7}, "Se 4p": {"electrons_per_atom": 4.8, "centre_eV": -4.87, "lower_mark_eV": -5.7, "upper_mark_eV": -3.2}}, "states_at_the_fermi_level_per_eV_per_atom": 0.32, "mean_states_per_eV_per_atom_in_ranges_from_the_fermi_level": {"−1.5 to 0 eV": 0.24, "−0.3 to 0 eV": 0.27, "0 to 0.3 eV": 0.48, "0 to 1.5 eV": 1.15}, "shares_at_the_fermi_level_percent": {"Sc 3d": 83, "Bi 6p": 7, "Sb 5p": 2, "Se 4p": 2, "the rest": 6}, "states_at_the_fermi_level_per_eV_per_atom_of_its_element": {"Sc 3d": 0.53, "Bi 6s": 0.002, "Bi 6p": 0.084, "Sb 5s": 0.003, "Sb 5p": 0.064, "Se 4p": 0.041}}, "structure": {"cell": {"a": 7.126, "b": 4.109, "c": 7.146, "beta": 109.3}, "sites": [["Sc", "2m", 0.2516, 0, 0.7387], ["Sc", "2n", 0.259, 0.5, 0.2636], ["Bi", "1a", 0, 0, 0], ["Bi", "1e", 0.5, 0.5, 0], ["Sb", "1f", 0, 0.5, 0.5], ["Se", "1g", 0.5, 0, 0.5]], "relaxed_in": "r²SCAN+rVV10", "starting_structure": "a calculated one from the Alexandria database"}, "ground_state": {"method": "r²SCAN+rVV10", "program": "our DFT code", "energy_above_hull_meV_per_atom": 34, "magnetic_order": "none"}, "notes_on_the_results": {"notes": ["Within 1.5 eV of the Fermi level the density of states, per eV and atom and averaged over about 0.1 eV, is highest (2.61) at +1.45 eV. Within 1.5 eV of the Fermi level it is lowest (0.13) at −0.65 eV."]}, "run_times": {"this_property": ["Our DFT code, r²SCAN+rVV10 single point with density of states (8 atoms, 324 k-points, 1,600-point k-mesh for the density of states): 43 s on 16 vCPUs (AMD EPYC)."]}}